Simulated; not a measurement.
{"formula": "CsRbAg2I4", "space_group": "I222", "property": "Bader charges", "method": {"name": "r²SCAN+rVV10, with Bader's analysis of the density", "program": "our DFT code", "known_error": "In our tests on over 100 crystals, our DFT code's and VASP's mean charges of an element differed by 0.01 e in the median, and by about 0.3 e at most, in perchlorates, where our DFT code's match a calculation with all the electrons."}, "notes": ["A Bader charge is not an oxidation state: in a salt it's usually smaller, and in an alloy it also counts how the atoms share the space.", "Our own script averages the atoms' charges, and gives any maximum of the density on a bond between two like atoms of a non-metal or metalloid to those atoms.", "The values leave out spin–orbit coupling.", "The remaining notes are on the crystal's structure and ground state.", "r²SCAN+rVV10 puts Cu's and Ag's filled d levels too high, so such a compound's gap is typically 1 to 2 eV too narrow, and can close."], "values": {"mean_charges_e": {"Cs": 0.8, "Rb": 0.84, "Ag": 0.28, "I": -0.55}, "mean_basin_volumes_Å3": {"Cs": 37.7, "Rb": 30.0, "Ag": 27.0, "I": 50.3}}, "structure": {"cell": {"a": 8.647, "b": 8.768, "c": 8.808}, "sites": [["Cs", "2a", 0, 0, 0], ["Rb", "2c", 0, 0, 0.5], ["Ag", "4j", 0, 0.5, 0.1693], ["I", "8k", 0.2167, 0.2928, 0.7762]], "relaxed_in": "r²SCAN+rVV10", "starting_structure": "a calculated one from the Alexandria database"}, "ground_state": {"method": "r²SCAN+rVV10", "program": "our DFT code", "energy_above_hull_meV_per_atom": 65, "magnetic_order": "none"}, "notes_on_the_results": {"notes": ["The basins leave out 3% of the cell, where the density is under 0.001 electrons per bohr³."]}, "run_times": {"this_property": ["Our DFT code, r²SCAN+rVV10 single point with Bader charges (8 atoms, 108 k-points): 64 s on 4 vCPUs (Intel Xeon)."]}}